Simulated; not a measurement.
{"formula": "Ag2Sc2PuS6", "space_group": "C2/m", "property": "band gap", "method": {"name": "HSE06, without phonons or spin–orbit coupling", "program": "dft", "known_error": "We have no test on such magnets, and in our tests on four magnetic dioxides of actinides HSE06 missed the measured gap by 0.3 eV on average."}, "notes": ["Whether the gap is direct is judged in the zone of the magnetic cell, which is twice as large as the crystal's primitive cell and folds its bands.", "Spin–orbit coupling, which is left out, splits a partly filled f shell, and may change this gap markedly.", "The remaining notes are on the crystal's structure and ground state.", "A partly filled 5f shell has several states in r²SCAN, and a calculation can end in one that is up to 0.1 eV per atom above the lowest, with another gap and another ranking of the magnetic orders.", "r²SCAN puts the filled 5f levels of plutonium too high and the empty ones too low, so the real gap may be much wider than r²SCAN's.", "r²SCAN can choose the wrong magnetic order, or give one to a crystal that really has none."], "caution": "The crystal's structure or ground state is in some doubt; see the notes after the results.", "values": {"band_gap_eV": 1.5, "gap_type": "indirect", "least_direct_gap_eV": 1.56, "band_gap_with_spin_orbit_eV": null}, "structure": {"cell": {"a": 6.603, "b": 11.611, "c": 6.456, "beta": 100.5}, "sites": [["Ag", "4g", 0, 0.1282, 0], ["Sc", "4h", 0, 0.3344, 0.5], ["Pu", "2c", 0, 0, 0.5], ["S", "4i", 0.3027, 0, 0.2754], ["S", "8j", 0.2084, 0.1744, 0.7213]], "relaxed_in": "r²SCAN", "starting_structure": "a calculated one from the Alexandria database"}, "ground_state": {"method": "r²SCAN", "program": "dft", "energy_above_hull_meV_per_atom": 29, "band_gap_eV": 0.68, "band_gap_with_spin_orbit_eV": 0.63, "magnetic_order": "antiferromagnetic", "kind_of_order_is_decided_in_this_method": false}, "notes_on_the_results": {"notes": ["HSE06 with spin–orbit coupling isn't set up here for magnets. The change that the coupling makes in r²SCAN would leave a gap of 1.46 eV, but what it does to this partly filled shell there needn't hold in HSE06.", "The remaining notes are on the crystal's structure and ground state.", "The ground state's moments on plutonium are the spins alone, without the orbital moments that spin–orbit coupling brings. The real moments on plutonium, and their order, may be quite different, or they may vanish.", "The magnetic order is undecided, since the lowest states are too close to rank with confidence.", "In its magnetic order, a distortion strains the crystal by up to 0.3% and shifts atoms by up to 0.01 Å, which is averaged out in the structure that is given."]}, "run_times": {"this_property": ["HSE06 single point with band energies, 2 runs (22 atoms, 18 k-points, bands at 9 k-points, spin-polarised): 43 min to 1.8 h each on 16 vCPUs (Intel Xeon).", "PBEsol+U single point, 2 runs (22 atoms, 8 k-points, spin-polarised): 28 s to 6.2 min each on 4 vCPUs (Intel Xeon).", "PBEsol+U search for the lowest filling of the orbitals (22 atoms, 8 k-points, spin-polarised, light settings): 7.6 min on 4 vCPUs (Intel Xeon).", "Together these used 41 vCPU-hours."]}}